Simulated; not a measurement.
{"formula": "LiN3", "space_group": "C2/m", "property": "the elastic constants, and the bulk, shear and Young's moduli", "method": {"name": "small strains, starting from the crystal as relaxed in LDA", "program": "our DFT code", "run_in": "LDA", "as_run": ["Our DFT code strained the relaxed crystal, in LDA."], "by_quantity": ["bulk modulus: LDA, Hill's mean"], "in_general": "The cell is strained slightly along each independent direction, its atoms are relaxed, and the elastic constants are read from the stresses, in the ground state's own method and magnetic order. The moduli are Hill's means for a dense polycrystal at 0 K. They say how a perfect crystal gives at first, and nothing of when it yields or breaks. Our DFT code, VASP or ABINIT gives the forces and stresses, and our own scripts fit the constants to them. Outside our DFT code they also relax the atoms, and they correct VASP's stress for its cutoff."}, "notes": ["Our DFT code strained the relaxed crystal, in LDA."], "caution": "Some of these results are doubtful; see the notes after them.", "structure": {"cell": {"a": 5.314, "b": 3.206, "c": 4.692, "beta": 102.64}, "sites": [["Li", "2a", 0, 0, 0], ["N", "2d", 0, 0.5, 0.5], ["N", "4i", 0.3765, 0, 0.2612]], "relaxed_in": "LDA", "starting_structure": "a calculated one from the Materials Project"}, "values": {"bulk_modulus_in_GPa": 49, "shear_modulus_in_GPa": 26, "Young's_modulus_in_GPa": 66}, "notes_on_the_results": {"notes": ["Elastic constants in GPa (atoms relaxed under strains of about 1%, x along a and y in the plane of a and b): C₁₁ = 92.4, C₁₂ = 26.8, C₁₃ = 25.6, C₂₂ = 67.7, C₂₃ = 27.7, C₃₃ = 165, C₄₄ = 10.2, C₅₅ = 37.5, C₆₆ = 27.2, C₁₅ = 17.1, C₂₅ = 1.1, C₃₅ = 35.2, C₄₆ = −4.2.", "A polycrystal, by Hill's mean: bulk modulus 48.8 GPa, shear modulus 25.8 GPa, Young's modulus 65.8 GPa, Poisson's ratio 0.28. The crystal is so anisotropic that the mean is only a rough guide, since Reuss's and Voigt's bounds put the shear modulus between 20.4 and 31.3 GPa."]}, "run_times": {"this_calculation": ["Our DFT code, LDA relaxation in a fixed cell for the elastic constants, 9 runs (4 atoms, 486 k-points): from 3 s (1 step) to 6 s (4 steps) on 4 vCPUs (AMD EPYC), summing to 43 s."]}}